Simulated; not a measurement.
{"formula": "Mg2HfO4", "space_group": "C2/m", "property": "point defect", "of": {"defect": "Al on Mg's site"}, "method": {"name": "r²SCAN supercell at one k-point, searched from several starting structures in PBEsol, corrected for its size, and set against HSE06's band edges", "program": "VASP 6.6.1, with our DFT code for the band edges and the permittivity, and pydefect 0.10.1 for the correction"}, "notes": ["Charges from +1 to −1 were calculated, in a supercell of 63 atoms whose images lie 9.8 Å apart. There, at one mean-value k-point, away from Γ, VASP relaxed eleven defect structures with PBEsol, and then, with r²SCAN, the best at each charge that the defect held. A relaxation stops, often at its first step in the second functional, once it is predicted to gain under 4 meV more in the first or 8 meV in the second, and that gain is counted. One that runs out of steps may have up to 50 meV left. The size correction (after Kumagai and Oba) uses a static permittivity of 5.6 to 19.1 by axis.", "The remaining notes are on the crystal's structure and ground state.", "The gap in r²SCAN is typically 20 to 30% too narrow, by our tests."], "caution": "Some of these results are doubtful; see the notes after them.", "values": {"host_band_gap_eV": 5.49, "stable_charges": [1, 0], "further_charges_may_be_stable": true, "transition_levels": [{"charges": "+1/0", "above_valence_band_eV": 4.93, "below_conduction_band_eV": 0.55, "kind": "electron localised at the defect"}], "formation_energy_with_fermi_level_at_valence_band_top_eV": {"+1": -4.23, "0": 0.7, "-1": 6.99}, "formation_energy_with_fermi_level_in_mid_gap_eV": -1.48, "growth_for_these_energies": {"favours_the_defect": "most", "chemical_potentials_from_elements_at_0_K_eV": {"Al": -0.41, "Mg": -0.6}, "in_equilibrium_with": ["the phases into which the crystal would decompose, in its place", "solid HfO₂ from the Materials Project", "solid MgO from the Materials Project", "solid HfAl₂ from the Materials Project", "solid MgAl₂O₄ from the Materials Project"]}, "unpaired_electrons": {"+1": 0, "0": 1}, "capture_of_a_carrier": {"charge_before": 0, "captures": "hole", "zero_phonon_line_eV": 4.93, "relaxation_energy_eV": 1.06, "mean_phonon_energy_meV": 70, "huang_rhys_factor": 15.2, "classical_barrier_to_nonradiative_capture_eV": 3.55, "emission_peak_if_radiative_eV": 3.87, "emission_width_at_300_K_eV": 0.68}}, "structure": {"cell": {"a": 10.979, "b": 3.302, "c": 5.133, "beta": 106.39}, "sites": [["Mg", "4i", 0.3538, 0, 0.4777], ["Hf", "2a", 0, 0, 0], ["O", "4i", 0.1628, 0, 0.3217], ["O", "4i", 0.4478, 0, 0.2057]], "relaxed_in": "r²SCAN", "starting_structure": "a calculated one from the Alexandria database"}, "ground_state": {"method": "r²SCAN", "program": "our DFT code", "energy_above_hull_meV_per_atom": 90, "magnetic_order": "none"}, "notes_on_the_results": {"notes": ["Aligned by the mean electrostatic potential, HSE06's valence-band top lies 0.76 eV below r²SCAN's, and its conduction-band bottom 0.26 eV above r²SCAN's, whose gap is 4.46 eV with the supercell's settings. These values leave out spin–orbit coupling, which hardly changes the ground state's gap. Unless it is said below, a deep level stays put while those edges move, so its depth changes by that edge's shift.", "At the level (+1/0) the electron is localised on a single Hf (one with 6 O neighbours). Its energy is taken from the orbital that it fills, in the distorted cell with that orbital empty, since r²SCAN would spread it out, and moves with the conduction-band bottom from r²SCAN to HSE06. It isn't known whether the defect can turn negative, since no starting structure put a second electron into the first one's distortion.", "At a charge of +1, it has 5 O at 1.81 to 2.27 Å, where Mg had 5 O at 1.96 to 2.32 Å. At a charge of 0 the defect has the localised electron. 68% of its orbital is on one Hf, with 14% in all on two more Hf nearby. The first Hf's 6 bonds to O, of 2.06 to 2.23 Å, lengthen by between 0.00 and 0.12 Å.", "These energies put the crystal 90 meV per atom above its competing phases of other formulas, so it is taken as level with them, which narrows the chemical potentials' range or fixes them.", "At a charge of 0 the defect can capture a hole from the valence-band top, which frees 4.93 eV. The atoms then move, by 1.9 amu^½ Å in mass-weighted distance, and give 1.06 eV to phonons, so the emission peaks at 3.87 eV. Of that relaxation, 0.46 eV is the correction for the cell's size, mostly for the ions' polarisation beyond it. The motion and its forces are only those within the cell. By the forces that set off that motion, the phonons' mean energy is 70 meV, and so the Huang–Rhys factor is 15. That makes the band 0.64 eV wide at half its height in the cold, and 0.68 eV at 300 K. The two states' parabolas cross 3.5 eV up, which is the classical barrier to capture without light. Any error in HSE06's gap passes into these energies. Stiff modes rule the phonons' mean energy, so the Huang–Rhys factor is a lower bound. The hole is taken from its band's edge, though by this method it first traps itself in this crystal, by 0.77 eV, which would lower the zero-phonon line by as much. In our tests in GaN, this method's emission peaks were 0.15 to 0.9 eV too low.", "By this method an electron also traps itself in the perfect crystal, by 0.19 eV, so no more than the rest of its depth binds it to the defect.", "O₂ is taken as no richer than at 1000 K and 1 bar, and all else is at 0 K. With the Fermi level less than 4.23 eV above the valence-band top its energy is below zero, so it would form until it had pushed the Fermi level back. No growth is in equilibrium with so unstable a crystal. Its own atoms' chemical potentials are on average 0.09 eV higher than those that are used, and one element's may be many times that, which would shift the formation energies, but not the levels.", "Only the nearest neighbours are listed, so longer bonds may be left out. HSE06 often makes so wide a gap too narrow, by a few tenths of an eV or, in the widest, by over 2 eV, so levels may lie further from one edge or both than is given, and one just inside the true gap may be missed. The edges' error also passes into the formation energies of charged states, and of those with a shallow or localised carrier."], "on_the_method": {"known_error": "Twenty donors' levels were 0.15 eV from measured ones on average, but the seven deeper than 0.1 eV were 0.4 off and the worst 1.4; formation energies were 0.5 eV off for Schottky and Frenkel pairs, nearly all in halides, and a like calculation of neutral oxygen vacancies was 0.8 eV off."}}, "run_times": {"this_property": ["Our DFT code, r²SCAN single point (7 atoms, 120 k-points): 6 s on 4 vCPUs (AMD EPYC).", "Our DFT code, HSE06 single point with band energies (7 atoms, 72 k-points, bands at 1 k-point): 24 s on 16 vCPUs (AMD EPYC).", "Our DFT code, r²SCAN single point with band energies (7 atoms, 225 k-points, bands at 4 k-points): 8 s on 4 vCPUs (AMD EPYC).", "Our DFT code, r²SCAN DFPT Γ-point phonons, permittivity and Born charges with their ground state (7 atoms, 120 k-points, further k-points of its own for the field's response): 14 s on 16 vCPUs (AMD EPYC).", "pydefect, finite-size charge corrections, 14 runs: 2 to 4 s each on 4 vCPUs (AMD EPYC), summing to 45 s.", "Its runs, timed or not, include those on the perfect crystal, and any on an element, but not those behind its hull of competing phases."]}}